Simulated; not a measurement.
{"property": "binding energies and charge levels of a defect pair", "host": "α-quartz SiO₂", "formula": "SiO2", "space_group": "P3_221", "defect": "Hf on a site of Si next to an interstitial K", "symbol": "Hf_Si–K_i", "method": "The defects' values and the gaps are calculated by DFT, and not measured. The main ones are the hybrid HSE06's, with PBE0's and r²SCAN's beside them where those were obtained. The program is the DFT code, a plane-wave PAW code, at 420 eV, with one mean-value k-point in each supercell. In every functional the cell is held at r²SCAN's lattice, and the host's sites and the distances between them are r²SCAN's. At each charge r²SCAN relaxed many starts in the small cell (sites, bonds made or broken, spins and random moves), and the best of those in the main cell. HSE06 then relaxed the best few at the charges that might be stable, with further starts where a carrier might settle on one atom. PBE0, whose gap is wider, relaxed HSE06's lowest states again. Charged cells have Kumagai and Oba's correction (Phys. Rev. B 89, 195205), by our own code, with the static permittivity. Band edges are the perfect crystal's in the same functional, a hybrid's from a coarse mesh plus r²SCAN's change to a fine one, and they aren't shifted to the measured gap. As a check of the size, r²SCAN's lowest structures were relaxed again in the large cell. There is no spin–orbit coupling, dispersion term or vibrational energy. Each run's spin is collinear and fixed. Open shells with no net spin were tried only on dangling bonds in a covalent crystal, or where some moments had turned over by themselves. Holes on separate anions were mostly tried only with parallel spins, so their net spin is undecided.", "known_error": "Against 60 measured levels of pairs, most of them in Si and none a deep one in an oxide, this method's HSE06 missed by 0.09 eV on average and by at most 0.42, so close levels or spins may be in the wrong order, and 14 of the 60 came out metastable or at or beyond a band's edge. Against 18 measured binding energies HSE06 missed by 0.21 eV on average and by at most 0.74, nearly always binding too strongly. Other functionals' values weren't checked against measurements. Levels in wide-gap oxides and nitrides are probably less sure, since they move with the share of exact exchange. The large cell moved about 95% of r²SCAN's levels and bindings by 0.09 eV or less, though it tends to move a layered host's further. Searching 61 defects again, with three times the random moves, found a lower state in HSE06 for 5 of them, by 0.2 to 0.5 eV, and at 7 of 183 stable charges.", "definitions": "The two parts are nearest neighbours of their kinds of site, and an interstitial lies beside its partner or on an atom beside it. A binding energy is the separate parts' energy less the pair's, so it's positive where they attract. At a fixed charge the parts share it in the cheapest way that their counted states allow, which may leave a hole (h⁺) or an electron (e⁻) to the crystal. At a given Fermi level each has its own stable charge, and electrons come and go at that level. A neutral defect is the lowest of its neutral state and its charged ones with their carriers given to the crystal, at the band's edge or self-trapped. Each charge has the lowest sites, shape and spin that were found for it, so a level may join states on unlike sites. Levels are thermodynamic. Stable charges, structures and unlabelled values are HSE06's. A level at or just beyond an edge is of a localised state, and may lie inside the real gap, above all where HSE06's is too narrow. Another functional's values are for the same charges, from its own valence band, and may lie outside its own gap. They're left out where no such state was obtained in it, or its lowest isn't counted. A state isn't counted if a carrier has over 30% of its weight spread on the far half of the atoms, so shallow, hydrogen-like levels are missing, and such a donor or acceptor shows as charged across the gap. Nor is one in which the host breaks down at an extreme charge, by joining its anions with more holes than the parts bring or by further atoms leaving their sites, though most that have a milder charge's shape do count, as do most pairs with v_O at +2. Such states weren't searched in full. A state's energy is its cell's less the perfect cell's, with its electrons exchanged at the valence band's top and no reservoir for its atoms. Its nearest atoms are in Å from its middle. An atom's moment is the spin in its share of the cell, which can be a neighbour's dangling bond's. A small v is a vacancy.", "notes_with_values_in_HSE06_unless_they_name_another_method": ["Some of these results are doubtful; see the notes after them."], "band_gap_eV": {"HSE06": 7.78, "PBE0": 8.55, "r2SCAN": 6.6}, "binding_energies": {"at_fixed_charge": [{"reaction": "Hf_Si(0) + K_i(+1) → Hf_Si–K_i(+1)", "binding_eV": {"HSE06": 0.27, "PBE0": 0.27, "r2SCAN": 0.27, "r2SCAN_in_the_large_cell": 0.4}}, {"reaction": "Hf_Si(0) + K_i(-1) → Hf_Si–K_i(-1)", "binding_eV": {"HSE06": 0.72, "PBE0": 0.73, "r2SCAN": 0.73, "r2SCAN_in_the_large_cell": 0.51}}], "by_fermi_level_in_HSE06": [{"fermi_level": "the valence band's top", "reaction": "Hf_Si(0) + K_i(+1) → Hf_Si–K_i(+1)", "binding_eV": {"HSE06": 0.27}}, {"fermi_level": "mid-gap", "reaction": "Hf_Si(0) + K_i(+1) → Hf_Si–K_i(+1)", "binding_eV": {"HSE06": 0.26}}, {"fermi_level": "the conduction band's bottom", "reaction": "Hf_Si(0) + K_i(-1) → Hf_Si–K_i(-1)", "binding_eV": {"HSE06": 0.72}}], "between_neutral_defects_in_HSE06": {"binding_eV": {"HSE06": 0.96}, "with_their_carriers_in_the_crystal": []}}, "stable_charges_in_HSE06": [1, -1], "charge_transition_levels": [{"transition": "(+1/-1)", "above_valence_band_eV": {"HSE06": 6.35, "PBE0": 6.74, "r2SCAN": 5.48, "r2SCAN_in_the_large_cell": 5.58}, "below_conduction_band_in_HSE06_eV": 1.43}], "levels_of_metastable_charges_between": [{"transition": "(+1/0)", "above_valence_band_eV": {"HSE06": 6.78, "r2SCAN": 5.84}, "below_conduction_band_in_HSE06_eV": 1.0}, {"transition": "(0/-1)", "above_valence_band_eV": {"HSE06": 5.92, "r2SCAN": 5.13}, "below_conduction_band_in_HSE06_eV": 1.86}], "parts_alone": {"Hf_Si": {"stable_charges_in_HSE06": [0], "charge_transition_levels": [], "levels_at_or_just_beyond_an_edge_in_HSE06": [{"transition": "(0/-1)", "above_valence_band_eV": {"HSE06": 7.77, "PBE0": 8.18, "r2SCAN": 6.81, "r2SCAN_in_the_large_cell": 6.85}, "below_conduction_band_in_HSE06_eV": 0.01, "below_conduction_band_in_PBE0_eV": 0.37}]}, "K_i": {"stable_charges_in_HSE06": [1, -1], "charge_transition_levels": [{"transition": "(+1/-1)", "above_valence_band_eV": {"HSE06": 6.58, "PBE0": 6.98, "r2SCAN": 5.71, "r2SCAN_in_the_large_cell": 5.63}, "below_conduction_band_in_HSE06_eV": 1.2}], "levels_of_metastable_charges_between": [{"transition": "(+1/0)", "above_valence_band_eV": {"HSE06": 7.47, "r2SCAN": 6.52}, "below_conduction_band_in_HSE06_eV": 0.31}, {"transition": "(0/-1)", "above_valence_band_eV": {"HSE06": 5.69, "r2SCAN": 4.91}, "below_conduction_band_in_HSE06_eV": 2.09}]}}, "states": [{"method": "HSE06", "charge": 1, "stable_for_fermi_levels_eV": [0.0, 6.35], "net_spin_μB": 0, "structure": "One K lies between the sites, with 8 O at 2.41 to 3.01 Å and 3 Si at 2.95 to 3.08 Å. One Hf lies 0.33 Å from a 4-fold site of Si, with 4 O at 1.90 to 1.97 Å. Those two atoms are 4.14 Å apart.", "energy_eV": {"HSE06": -16628.573}, "of_which_Kumagai_Oba_correction_eV": 0.694, "nearest_atoms": ["K -0.78 1.46 -1.24", "Hf 0.78 -1.46 1.24", "O 0.17 -3.03 2.13", "O 0.86 -0.10 2.58", "O 2.61 -1.63 0.72", "O -0.49 -0.84 -0.13", "O 1.46 2.36 -1.33", "O -2.70 -0.03 -1.27"], "next_state_found": {"method": "HSE06", "higher_by_eV": {"HSE06": 0.07}, "net_spin_μB": 0, "structure": "One K lies between the sites, with 8 O at 2.42 to 3.04 Å and 4 Si at 2.99 to 3.12 Å. One Hf lies on a 4-fold site of Si, with 4 O at 1.91 to 1.94 Å. Those two atoms are 3.36 Å apart."}}, {"method": "HSE06", "charge": 0, "stable_for_fermi_levels_eV": null, "net_spin_μB": 1, "structure": "One O lies between the sites, with 2 Si at 1.59 to 1.60 Å. One O lies between the sites, with 1 Si at 1.58 Å, 1 Hf at 2.03 Å and 1 K at 2.48 Å. One K lies between the sites, with 8 O at 2.48 to 3.09 Å, 3 Si at 3.01 to 3.06 Å and 1 Hf at 3.06 Å. One Hf lies 0.48 Å from a 4-fold site of Si, with 4 O at 1.97 to 2.03 Å. A 2-fold site of O is empty, 1.08 Å from the O, 1.69 Å from the O and 3.50 Å from the K. A 2-fold site of O is empty, 3.48 Å from the O, 1.13 Å from the O and 1.53 Å from the K. The two empty sites are 2.62 Å apart. Its largest moments, in μB, are 0.58 on Hf.", "energy_eV": {"HSE06": -16621.793}, "of_which_Kumagai_Oba_correction_eV": 0}, {"method": "HSE06", "charge": -1, "stable_for_fermi_levels_eV": [6.35, 7.78], "net_spin_μB": 0, "structure": "One O lies between the sites, with 1 Si at 1.72 Å and 1 Hf at 1.89 Å. One K lies between the sites, with 8 O at 2.37 to 3.06 Å and 1 Si at 2.97 Å. One Hf lies 0.77 Å from a 4-fold site of Si, with 4 O at 1.89 to 2.10 Å. A 2-fold site of O is empty, 1.69 Å from the O, 3.10 Å from the K and 1.24 Å from the Hf.", "energy_eV": {"HSE06": -16615.87}, "of_which_Kumagai_Oba_correction_eV": 0.007, "nearest_atoms": ["O 1.30 -1.30 0.75", "K -1.45 2.09 -0.79", "Hf -0.40 -0.57 0.37", "Si 1.39 0.38 -1.49", "Si 2.38 -1.92 1.93", "O -1.43 -2.08 1.09", "O -0.69 1.02 1.52", "O -2.06 -0.20 -0.87"], "next_state_found": {"method": "HSE06", "higher_by_eV": {"HSE06": 0.45}, "net_spin_μB": 0, "structure": "One O lies between the sites, with 1 Si at 1.72 Å and 1 Hf at 1.93 Å. One Hf lies 0.55 Å from a 4-fold site of Si, with 4 O at 1.93 to 2.05 Å. One K lies between the sites, with 8 O at 2.41 to 2.88 Å and 2 Si at 2.87 to 2.96 Å. A 2-fold site of O is empty, 1.74 Å from the O, 1.18 Å from the Hf and 4.86 Å from the K."}}], "search": {"charges_tried": [-3, -2, -1, 0, 1], "r2SCAN_relaxations_in_the_small_cell": 257, "r2SCAN_relaxations_in_the_main_cell": 31, "HSE06_relaxations": 16}, "host_crystal": {"lattice": "relaxed in r²SCAN", "primitive_cell_Å": ["4.9208 0.0000 0.0000", "-2.4604 4.2615 0.0000", "0.0000 0.0000 5.4165"], "atoms_Å": ["Si 2.3079 0.0000 3.6110", "Si -1.1539 1.9987 1.8055", "Si 1.3064 2.2628 0.0000", "O -1.0889 3.1153 2.9720", "O 0.3069 1.7608 1.1665", "O 0.7820 3.6469 4.7775", "O 3.2424 0.6146 2.4444", "O 1.3715 1.1462 4.2499", "O 2.7673 2.5007 0.6389"], "static_permittivity_in_r2SCAN_xx_yy_zz": [4.4, 4.4, 4.6], "supercells": {"small": {"atoms": 72, "nearest_image_Å": 10.1}, "main": {"atoms": 144, "nearest_image_Å": 13, "matrix": [[-2, 1, 0], [-2, -3, 0], [2, 1, 2]], "k_point": [0.23, -0.23, -0.25]}, "large": {"atoms": 288, "nearest_image_Å": 16.9}}}, "notes_on_the_results": {"notes_with_values_in_HSE06_unless_they_name_another_method": ["Hf_Si–K_i(0) has more of the host's atoms off their sites than at +1, so its further carriers may be held by the rearranged host as much as by the defect.", "Hf_Si–K_i(-1) has more of the host's atoms off their sites than at +1, so its further carriers may be held by the rearranged host as much as by the defect.", "Hf_Si(-2) has a state in which atoms of the host have left their sites to take the further electrons, which isn't counted. It would lie under the more positive charges for a Fermi level above 7.18 eV.", "K_i(-1) has more of the host's atoms off their sites than at +1, so its further carriers may be held by the rearranged host as much as by the defect."]}, "run_times": ["search of many r²SCAN relaxations, four at a time, in the small cell, 8 runs (72 to 73 atoms): 505 to 1,599 s each on 16 vCPUs (AMD EPYC).", "r²SCAN relaxation, in the main cell, 32 runs: 29 to 405 s each on 8 vCPUs (AMD EPYC, Intel Xeon).", "HSE06 band edges, in the primitive cell (9 atoms): 14 s on 32 vCPUs (AMD EPYC).", "r²SCAN band edges, in the primitive cell, 2 runs (9 atoms): 5 to 16 s each on 32 vCPUs (AMD EPYC).", "HSE06 relaxation, in the main cell, 17 runs: 5 to 22 s each on one H100.", "r²SCAN relaxation, in the large cell: 27 s on 32 vCPUs (AMD EPYC).", "r²SCAN relaxation, in the large cell, 2 runs: 6 to 7 s each on one H100.", "PBE0 relaxation, in the main cell, 3 runs: 5 to 6 s each on one H100.", "PBE0 band edges, in the primitive cell (9 atoms): 12 s on 32 vCPUs (AMD EPYC)."]}